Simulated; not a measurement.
{"step": "cyclo[CH(CH2CH3)CH2CH2CH2CH2]* → cyclo[C(CH2CH3)CH2CH2CH2CH2]* + H*", "face": "CoAl(110)", "about": "Part of a network of reactions for the thermal atomic layer deposition of CoAl on itself. The slab was cut from the crystal at rev-vdW-DF2's lattice (a = 2.839 Å), and is 6.2 Å thick, with its lowest 50% of atoms held and Al and Co outermost. It's the face that NiAl and RhAl have lowest in rev-vdW-DF2, and its surface energy is 5% above that of CoAl's own lowest, (210), at the middle of the film's range of chemical potentials. In rev-vdW-DF2's tests of this slab with Cl, CO and an adatom, a finer k-mesh than the energies' moved an energy of adsorption by up to 0.02 eV (0.8%), a wider cell (where the site was the same) by 0.006 eV (0.3%), and more held layers by 0.04 eV (1.9%), where the percentages are of those energies' mean size. The clean slab has no moment in rev-vdW-DF2, but r²SCAN+rVV10 has a magnetic state that is 41 meV an atom lower, which isn't used.", "method": "Plane-wave PAW DFT in our DFT code. rev-vdW-DF2 made the structures and vibrations, from starts that learned potentials proposed, and r²SCAN+rVV10, optB88-vdW and RPBE are single points on those structures. optB88-vdW is close kin to rev-vdW-DF2, so their agreement shows little, and RPBE has no dispersion, so it binds large fragments too weakly. A star marks what is adsorbed. Each fragment is alone in its cell on a clean face, where a film that grows is crowded and rough. Energies are electronic, with no zero-point energy unless they say so. The slab is Al32Co32, with its lowest 32 atoms held, in a cell of 0.91 nm² by 25 Å, with a dipole correction. Its k-mesh is 2×2 shifted for structures and 3×3 shifted for energies, which are extrapolated from a Gaussian smearing of 0.2 eV. Each energy had a search for lower electronic states. rev-vdW-DF2's also tested for a magnet, and the other methods have spin only where it found one. Wavenumbers are with the slab held still, so by the reduced mass the stretch of a bond to one of its atoms is too low, by up to about half where that atom is much the lighter. Reactants and products are each at their lowest found, and apart, from runs that aren't among those timed here. Free molecules and solids were relaxed in rev-vdW-DF2 too, in cells and meshes of their own, and each method has one cutoff for them and the slab. Atoms count as bonded within 1.22 times the sum of their covalent radii plus 0.1 Å, and hollows of different stacking aren't told apart.", "search": "The learned potential PET-MAD began 18 scans and 40 guesses with the bonds half made, and refined the lowest, which it also tried at 24 other places. Another learned potential climbed from 32 copies of the lowest tops. DFT tried 3 of the lowest paths, and a lower one may exist. Moves between sites and conformers are taken to be faster than the step. One calculator jumped between all these structures, which is the likely cause of any warning on its trajectory's energy.", "known_errors": ["Against 15 barriers of small molecules on Ru, Rh, Ir and NiAl, derived from measurements (three are those of functionals that match molecular beams, one of them RPBE), the mean absolute error was 0.41 eV (46% of the mean size) in rev-vdW-DF2, 0.50 (55%) in r²SCAN+rVV10, 0.35 (39%) in optB88-vdW and 0.16 (18%) in RPBE. On average rev-vdW-DF2 put the 7 from the gas 0.56 eV (77%) too low, the 5 splittings on the surface 0.29 eV (31%) too low and the 3 recombinations 0.28 eV (22%) too high. In rev-vdW-DF2, 29 differences between them of over 0.2 eV (0.87 on average) were 58% off, and 86% had the right sign. So rev-vdW-DF2 missed our pass mark (0.2 eV and 25%, with differences under 50% off and 85% right in sign). RPBE met it. Trends between faces are barely tested. No measured case had a halogen, a precursor or a large ligand, or was on Mo or a silicide.", "A random 162 steps were searched again on PET-MAD alone, about three times as hard and from another seed. In rev-vdW-DF2 its top was over 0.1 eV lower (about 14% of a typical barrier) in 24, and that much higher in 11. Only 10 of the lower ones were converged saddles that lead to the products, and those were at most 0.5 eV lower.", "As a test of the program alone, VASP made r²SCAN+rVV10 single points on the same structures for 1099 steps of smaller fragments without spin. Its barriers differed from our DFT code's by a mean 0.004 eV (0.6% of their mean size), and by at most 0.03."], "outcome": "The top is a saddle that was converged on DFT's forces, with a negative curvature along its mode. DFT relaxations from its two sides gave the structures before and after it. Those could stop at 0.05 eV/Å, so either may be a shelf and no true minimum.", "top_above_the_reactants_eV": {"rev-vdW-DF2": 0.95, "r²SCAN+rVV10": 0.95, "optB88-vdW": 1.08, "RPBE": 1.31, "range": "0.36 eV, 34% of their mean size (0.13 eV without RPBE)"}, "top_above_the_free_molecule_eV": {"rev-vdW-DF2": 0.23, "r²SCAN+rVV10": 0.1, "optB88-vdW": 0.28, "RPBE": 1.77, "range": "1.67 eV, 281% of their mean size (0.18 eV without RPBE)", "signs": "agree"}, "reaction_energy_eV": {"rev-vdW-DF2": 0.35, "r²SCAN+rVV10": 0.3, "optB88-vdW": 0.48, "RPBE": 0.67, "range": "0.37 eV, 82% of their mean size (0.18 eV without RPBE)", "signs": "agree"}, "rates": {"about": "By transition-state theory, at kT/h over the highest in free energy of the top and the two sides, with no tunnelling, diffusion or count of equivalent paths. Where two fragments meet, a constant is per site, and is to be multiplied by both coverages. The adsorbate's atoms vibrate harmonically on a rigid slab, with imaginary modes and those under 50 cm⁻¹ raised to that, which understates the entropy of what is loosely bound.", "°C": [200, 300, 400], "forward": {"rev-vdW-DF2_zero_point_change_to_the_top_eV": -0.17, "rev-vdW-DF2_prefactor_over_the_top_at_300_°C_per_s": "1.3e+12", "log10_rate_constant_per_s": {"rev-vdW-DF2": [3.7, 5.2, 6.3], "r²SCAN+rVV10": [3.7, 5.2, 6.3], "optB88-vdW": [2.3, 4.1, 5.3], "RPBE": [-0.1, 2.1, 3.7], "range": [3.8, 3.1, 2.6], "range_without_RPBE": [1.4, 1.1, 1.0]}}, "backward": {"rev-vdW-DF2_zero_point_change_to_the_top_eV": -0.02, "rev-vdW-DF2_prefactor_over_the_top_at_300_°C_per_s": "6.3e+12", "log10_rate_constant_per_s": {"rev-vdW-DF2": [6.5, 7.7, 8.5], "r²SCAN+rVV10": [6.0, 7.2, 8.1], "optB88-vdW": [6.5, 7.6, 8.4], "RPBE": [6.2, 7.4, 8.2], "range": [0.5, 0.5, 0.4], "range_without_RPBE": [0.5, 0.5, 0.4]}}, "from_the_gas": {"about": "Of an ideal gas that is trapped at every collision, and then either leaves or takes this step, on 15 sites a nm².", "collisions_per_site_and_s_at_10_Pa": [8100.0, 7400.0, 6800.0], "log10_chance_per_collision": {"rev-vdW-DF2": [-5.8, -5.6, -5.4], "r²SCAN+rVV10": [-4.5, -4.5, -4.5], "optB88-vdW": [-6.3, -6.0, -5.8], "RPBE": [-22.2, -19.1, -16.9], "range": [17.7, 14.6, 12.4], "range_without_RPBE": [1.8, 1.5, 1.3]}}}, "in_rev-vdW-DF2": {"apart": {"cyclo[CH(CH2CH3)CH2CH2CH2CH2]*": "no bond to the slab", "cyclo[C(CH2CH3)CH2CH2CH2CH2]*": "C to 1 Co", "H*": "H to 2 Co"}, "along_the_path": {"before": {"eV_against_the_top_on_the_structures_mesh": -0.98, "parting_C8–H9_Å": 1.14, "bonded": "no bond to the slab"}, "top": {"eV_against_the_top_on_the_structures_mesh": 0.0, "parting_C8–H9_Å": 1.67, "bonded": "H to 1 Co"}, "after": {"eV_against_the_top_on_the_structures_mesh": -0.34, "parting_C8–H9_Å": 2.35, "bonded": "C to 1 Co; H to 1 Al and 2 Co"}}, "at_the_top": {"bonds_to_the_slab_Å": {"H9–Co(s)": [1.54]}, "own_bonds_Å": {"C1–C5": 1.52, "C5–C8": 1.53, "C8–C10": 1.54, "C10–C13": 1.52, "C13–C16": 1.54, "C8–C19": 1.54, "C16–C19": 1.55}, "bader_charge_e": -0.31, "bader_charges_e": {"C1": 0.0, "C5": 0.04, "C8": -0.1, "C10": 0.04, "C13": 0.03, "C16": 0.02, "C19": 0.02}, "work_function_eV": {"clean": 5.0, "with_it": 3.95}, "d_band_centre_of_the_bonded_atoms_when_clean_eV": -0.72, "largest_move_of_a_slab_atom_Å": 0.22, "wavenumbers_cm-1": "921i 55 65 74 116 131 176 183 210 226 257 312 415 425 433 552 608 711 745 766 817 875 900 921 941 985 1004 1019 1033 1078 1110 1126 1162 1168 1204 1226 1247 1258 1279 1295 1306 1347 1354 1372 1408 1413 1423 1427 1445 1842 2563 2666 2841 2870 2873 2879 2897 2912 2919 2959 2969 2989 3011", "structure_Å": "C1 0.00 0.00 2.96; H2 0.28 0.24 1.90; H3 0.81 -0.63 3.36; H4 0.01 0.97 3.48; C5 -1.36 -0.67 3.06; H6 -2.14 -0.01 2.64; H7 -1.61 -0.77 4.14; C8 -1.50 -2.08 2.47; H9 -0.77 -1.48 1.10; C10 -2.84 -2.69 2.90; H11 -3.73 -2.28 2.39; H12 -2.97 -2.41 3.97; C13 -2.69 -4.20 2.83; H14 -3.39 -4.74 3.48; H15 -2.93 -4.56 1.79; C16 -1.20 -4.45 3.15; H17 -1.08 -4.88 4.16; H18 -0.76 -5.19 2.46; C19 -0.49 -3.08 3.06; H20 0.46 -3.14 2.51; H21 -0.22 -2.73 4.08; Co(s) -1.50 -2.28 0.02"}}, "notes": ["In RPBE the reactant lies above the free molecule at this structure, so that method's rates here mean little.", "No barrier was sought between the gas and its adsorbed state."], "run_times": ["a search for a fragment's poses with the learned potential PET-MAD (85 atoms): 574 s on 16 vCPUs (AMD EPYC).", "a search for a step's saddles with the learned potential PET-MAD (85 atoms): 726 s on 16 vCPUs (AMD EPYC).", "rev-vdW-DF2 search for a saddle and its ends in our DFT code, with the learned potential PET-MAD choosing the steps, 2 runs (85 atoms): 266 to 332 s each on 16 vCPUs (AMD EPYC).", "rev-vdW-DF2 relaxation of a slab in our DFT code (64 atoms): 17 s on 16 vCPUs (AMD EPYC).", "rev-vdW-DF2 single point on a slab in our DFT code, with a search for lower electronic states, 3 runs (64 to 85 atoms): 11 to 416 s each on 16 vCPUs (AMD EPYC, Intel Xeon).", "r²SCAN+rVV10 single point on a slab in our DFT code, with a search for lower electronic states, 2 runs (64 to 85 atoms): 66 to 100 s each on 16 vCPUs (AMD EPYC).", "optB88-vdW single point on a slab in our DFT code, with a search for lower electronic states, 2 runs (64 to 85 atoms): 23 to 31 s each on 16 vCPUs (AMD EPYC).", "RPBE single point on a slab in our DFT code, with a search for lower electronic states, 2 runs (64 to 85 atoms): 18 to 24 s each on 16 vCPUs (AMD EPYC).", "searches for saddles and their ends with a learned potential, and not DFT (85 atoms): 9 s on one shared H100.", "rev-vdW-DF2 force constants of an adsorbate by finite differences in our DFT code, 4 runs (85 atoms): 301 to 504 s each on 16 vCPUs (AMD EPYC, Intel Xeon)."]}